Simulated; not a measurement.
{"formula": "LiBa4Sb3O12", "space_group": "Im-3m", "property": "refractive index and optical absorption", "method": {"name": "r²SCAN by independent particles, moved to HSE06's gap, without excitons, local fields, phonons or spin–orbit coupling", "program": "dft", "known_error": "In our tests on 54 crystals with direct gaps over 1.2 eV, it missed the refractive index measured below the gap by 3% on average, while Abbe numbers were about a quarter too high, and absorption near the edge was often only half the measured."}, "notes": ["If p, d or f levels of Sb form a band edge, spin–orbit coupling mixes them, which can brighten a weak or forbidden transition, though not one that parity forbids.", "The onsets share the error of HSE06's gap. In our tests on 31 oxides and halides of Zn, Cd, Ga, In, Ge, Sn or Sb, HSE06's gap was nearly always narrower than the measured one, by 0.55 eV on average.", "The remaining notes are on the crystal's structure and ground state.", "The gap in r²SCAN is typically 20 to 30% too narrow, by our tests."], "values": {"refractive_index_at_long_wavelengths": 1.96, "electronic_permittivity": 3.85, "refractive_index_at_589_nm": 2.0, "abbe_number": 34, "onset_of_direct_absorption_at_1_per_μm_eV": 3.93, "onset_above_band_gap_eV": 0.42, "onset_of_direct_absorption_at_10_per_μm_eV": 5.01, "direct_absorption_at_589_nm_per_μm": 0, "efficiency_of_an_ideal_solar_cell_0.5_μm_thick_by_direct_absorption_percent": 0.1}, "structure": {"cell": {"a": 8.239}, "sites": [["Li", "2a", 0, 0, 0], ["Ba", "8c", 0.25, 0.25, 0.25], ["Sb", "6b", 0, 0.5, 0.5], ["O", "12d", 0.25, 0, 0.5], ["O", "12e", 0.269, 0, 0]], "relaxed_in": "r²SCAN", "starting_structure": "a calculated one from the Materials Project"}, "ground_state": {"method": "r²SCAN", "program": "dft", "energy_above_hull_meV_per_atom": 0, "magnetic_order": "none"}, "notes_on_the_results": {"notes": ["Every transition is moved up by 1.02 eV, which makes the least direct gap 3.58 eV, as in HSE06. The band gap in HSE06 is 3.51 eV, and without phonons nothing is absorbed between the two.", "The transition across r²SCAN's least direct gap, at Γ, is forbidden or nearly so: its Kane energy 2|p|²/m is under 0.01 eV. The first transition at that point whose mean Kane energy is 1 eV or more lies 0.35 eV higher.", "Direct absorption that is under 1 per μm, but can still matter in a thick piece, begins at the least direct gap of 3.58 eV.", "Up to 11 eV, the mean ε₂, smoothed, has peaks of 2.1 at 7.1 eV and 6.6 at 9.3 eV."]}, "run_times": {"this_property": ["HSE06 single point (20 atoms, 32 k-points): 15 s on 16 vCPUs (AMD EPYC).", "r²SCAN single point with independent-particle optics, 2 runs (20 atoms, 4×4×4 k-mesh): 14 s (1 k-point for the optics, 52 empty bands) and 7.4 min (81 empty bands) on 4 vCPUs (AMD EPYC).", "Together these used 35 vCPU-minutes."]}}